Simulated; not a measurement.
{"formula": "Dy6NiCl10", "space_group": "P-1", "property": "Bader charges", "method": {"name": "r²SCAN+rVV10, with Bader's analysis of the density", "program": "our DFT code", "known_error": "In our tests on ten compounds of lanthanides with 4f in the core, our DFT code's charge on the lanthanide was 0.03 to 0.08 e higher than VASP's, and no other element's differed by more."}, "notes": ["Sites are numbered by element in the order of the structure's list, and are given only where an element's atoms differ by 0.05 e or more.", "A Bader charge is not an oxidation state: in a salt it's usually smaller, and in an alloy it also counts how the atoms share the space.", "Our own script averages the atoms' charges, and gives any maximum of the density on a bond between two like atoms of a non-metal or metalloid to those atoms.", "The remaining notes are on the crystal's structure and ground state.", "Dy is calculated as trivalent, with its 4f electrons held in the core, so their moment and levels are left out. Its PAW file is pslibrary's, regenerated with an added f projector that was set by agreement with VASP.", "Dy is really divalent in salts such as its diiodide, but is held trivalent here. So this crystal may really lie above a mixture that holds Dy²⁺."], "caution": "The crystal's structure or ground state is in some doubt; see the notes after the results.", "structure": {"cell": {"a": 6.924, "b": 8.636, "c": 8.624, "alpha": 109.96, "beta": 97.09, "gamma": 107.17}, "sites": [["Dy", "2i", 0.0195, 0.6879, 0.8939], ["Dy", "2i", 0.1321, 0.0474, 0.7497], ["Dy", "2i", 0.3744, 0.1481, 0.1931], ["Ni", "1a", 0, 0, 0], ["Cl", "2i", 0.0926, 0.3707, 0.8297], ["Cl", "2i", 0.1974, 0.7317, 0.637], ["Cl", "2i", 0.2592, 0.0789, 0.4601], ["Cl", "2i", 0.3769, 0.4741, 0.2813], ["Cl", "2i", 0.4455, 0.8227, 0.0798]], "relaxed_in": "r²SCAN+rVV10", "starting_structure": "a guess, made by putting other elements into another crystal's structure, and relaxing or resizing it with learned potentials"}, "values": {"mean_charges_e": {"Dy": 1.73, "Ni": -2.64, "Cl": -0.78}, "charges_of_unlike_sites_e": {"Cl1": -0.78, "Cl2": -0.78, "Cl3": -0.78, "Cl4": -0.74, "Cl5": -0.81}, "mean_basin_volumes_Å3": {"Dy": 17.0, "Ni": 27.7, "Cl": 31.5}}, "ground_state": {"method": "r²SCAN+rVV10", "program": "our DFT code", "energy_above_hull_meV_per_atom": 0, "magnetic_order_without_4f_moments": "none"}, "notes_on_the_results": {"notes": ["The remaining notes are on the crystal's structure and ground state.", "In r²SCAN+rVV10, a gap as narrow as this crystal's is often half the real one, or less."]}, "run_times": {"this_property": ["Our DFT code, r²SCAN+rVV10 single point with Bader charges (17 atoms, 96 k-points): 31 s on 16 vCPUs (AMD EPYC)."]}}